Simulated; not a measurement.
{"formula": "MgTi2O4", "space_group": "P2_1", "property": "magnetic ground state among collinear orders", "method": {"name": "r²SCAN+U (U = 1.4 eV on Ti)", "program": "dft", "known_error": "On oxides and halides with a U in our tests, it told rightly whether a magnet has a net moment or is an antiferromagnet in 158 of 184, missed measured ordered moments by 0.3 μB on average, and gave an order to 10 of 11 that really have none. Its competing phases and elements may have used any of our builds. Put on one zero, their energies agreed within 0.13 meV per atom in nine of ten, but about one magnetic run in fifty ended in another state."}, "notes": ["The moments are spins alone, and a site's is that within a sphere whose radius is about 0.4 of its atom's shortest bond.", "A label such as Ti2 counts that element's sites, in the structure's order.", "A U can give moments to a compound with one d electron that really has none, as it does the metal SrVO₃, and VO₂, whose ions really pair.", "With a U, an order of the d orbitals can distort a crystal far more than it really does."], "caution": "Some of these results are doubtful; see the notes after them.", "values": {"magnetic_order": "antiferromagnetic", "kind_of_order_is_decided_in_this_method": true, "net_moment_μB_per_formula_unit": 0.0, "site_moments_μB": {"Ti2": [0.65, -0.65], "Ti1": [0.63, -0.63]}, "list_of_orders": [{"order": "the ground state's order (spins opposed in all of the Ti2–Ti2 pairs at 3.00 Å, none of the Ti1–Ti2 pairs at 3.06 Å, 2/3 at 3.09 Å, all at 4.56 Å and none at 4.59 Å)", "energy_meV_per_magnetic_atom": -45}, {"order": "spins opposed in all of the Ti2–Ti2 pairs at 3.00 Å, none of the Ti1–Ti2 pairs at 3.06 Å, 2/3 at 3.09 Å, none at 4.56 Å and all at 4.59 Å", "energy_meV_per_magnetic_atom": -45}, {"order": "spins opposed in all of the Ti2–Ti2 pairs at 3.00 Å, all of the Ti1–Ti2 pairs at 3.06 Å, 1/3 at 3.09 Å, all at 4.56 Å and none at 4.59 Å", "energy_meV_per_magnetic_atom": -42}, {"order": "parallel spins", "energy_meV_per_magnetic_atom": 0}]}, "structure": {"cell": {"a": 3.002, "b": 9.738, "c": 5.249, "beta": 90.15}, "sites": [["Mg", "2a", 0.0078, 0, 0.1989], ["Ti", "2a", 0.0049, 0.782, 0.8102], ["Ti", "2a", 0.4918, 0.2209, 0.6878], ["O", "2a", 0.0048, 0.1417, 0.9055], ["O", "2a", 0.0138, 0.8488, 0.4681], ["O", "2a", 0.4927, 0.3769, 0.9737], ["O", "2a", 0.4943, 0.6379, 0.656]], "relaxed_in": "r²SCAN+U (U = 1.4 eV on Ti)", "starting_structure": "a calculated one from the Materials Project"}, "ground_state": {"method": "r²SCAN+U", "program": "dft", "energy_above_hull_meV_per_atom": 59}, "notes_on_the_results": {"notes": ["By their coarse meshes of k-points, the list's energies can be several meV off.", "The crystal's relaxation began in space group Pmmn with 28 atoms in the primitive cell, and didn't keep that symmetry.", "The crystal lies 59 meV per atom above another structure of this formula, one from the Materials Project in space group P4_1.", "Spins are opposed in all of the Ti1–Ti1 pairs at 3.00 Å and in all of the Ti2–Ti2 pairs at 3.00 Å. The spins form (1 0 −1) layers 1.0 to 1.6 Å apart, two up and two down.", "This is the lowest state found from 65 collinear starts. The list's distances and energies, per Ti, are from rougher runs with fewer k-points, on one structure close to the final one. With the two compared states relaxed and with the full k-points, this state lies 42 meV per Ti below parallel spins. The comparison of the orders leaves out another run of the search, which is ferrimagnetic, with a net 0.5 μB per formula unit, and lies 6.6 meV per Ti above this state, though it has 30% of this state's k-points. The list leaves out further states, from −42 up.", "The electrons with a U may settle in several states, and this is the lowest that a search found in this cell. The orbitals with a U have less symmetry than the starting structure, and the atoms were free to follow."]}}